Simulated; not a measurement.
{"series": "Capture at the levels of Hf_In–O_i in crystalline InGaZnO₄, with Ga and Zn ordered in rows", "what_changes": "the charge", "about": "These values are gathered from the members' own records, and the series may have further members that aren't given here. A pair of members is compared in the methods that have both. The methods disagree on it if two put it in opposite orders, each by more than any stated margin, and it's otherwise too close to tell if one is within that margin. Signs are counted likewise. A percentage is null where the mean size is within the margin. Agreement between methods doesn't show that they're right.", "quantities": [{"quantity": "the level above the valence band, in eV", "methods_and_checks": ["DFT, in supercells of 120 to 224 sites, with the screened hybrid HSE06, r²SCAN with 1/ε∞ of exact exchange (DD-r²SCAN), the middle-range hybrid HISS and plain r²SCAN. Each has its own band edges and its own curves, along the line between the two charges' minima. A small v is a vacancy. HSE06's levels passed their lab check, missing 55 measured ones, mostly in Si, Ge and GaN, by 0.13 eV on average (10% of the gap), while HISS's and r²SCAN's failed it. HSE06's differences within a host missed by 0.14 eV, nearly their own mean size, its only three in oxides were about 0.4 eV too shallow, and no gate oxide or silicon nitride was checked."], "members": [{"member": "(+2/+1)", "note": "It lies on site 1 of In's 2 kinds (6 O at a mean 2.19 Å in the crystal). It's outside the gap in r²SCAN.", "HSE06": 0.53, "DD-r²SCAN": 1.06, "HISS": 0.99, "r²SCAN": -0.36}, {"member": "(0/-1)", "note": "It lies on site 2 of In's 2 kinds (6 O at a mean 2.19 Å in the crystal). 0 is never the stable charge.", "HSE06": 2.31, "DD-r²SCAN": 2.92, "HISS": 2.81, "r²SCAN": 1.43}], "agreement": {"margin": 0.03, "all methods": {"on_each_pair's_order": {"disagree": 0}}, "DD-r²SCAN against HSE06": {"on_each_member's_sign": {"disagree": 0}, "on_each_pair's_order": {"disagree": 0}, "mean_difference": 0.57, "mean_absolute_difference_as_percent_of_the_mean_size": 40.1, "mean_absolute_difference_in_changes_between_members_as_percent_of_their_mean_size": 4.5}, "HISS against HSE06": {"on_each_member's_sign": {"disagree": 0}, "on_each_pair's_order": {"disagree": 0}, "mean_difference": 0.48, "mean_absolute_difference_as_percent_of_the_mean_size": 33.8, "mean_absolute_difference_in_changes_between_members_as_percent_of_their_mean_size": 2.2}, "r²SCAN against HSE06": {"on_each_pair's_order": {"disagree": 0}, "mean_difference": -0.885, "mean_absolute_difference_as_percent_of_the_mean_size": 62.3, "mean_absolute_difference_in_changes_between_members_as_percent_of_their_mean_size": 0.6}}}, {"quantity": "the mean of the two charges' relaxation energies, in eV", "methods_and_checks": ["DFT, in supercells of 120 to 224 sites, with the screened hybrid HSE06, r²SCAN with 1/ε∞ of exact exchange (DD-r²SCAN), the middle-range hybrid HISS and plain r²SCAN. Each has its own band edges and its own curves, along the line between the two charges' minima. A small v is a vacancy. These missed their lab check: 20 in HSE06, mostly in GaN, were too large by 0.17 eV on average (53% of their mean), as an offset and not a factor, though changes within a host were good to 28%."], "members": [{"member": "(+2/+1)", "note": "It lies on site 1 of In's 2 kinds (6 O at a mean 2.19 Å in the crystal). HSE06's and r²SCAN's rest on an extended curve.", "HSE06": 1.38, "DD-r²SCAN": 1.47, "HISS": 1.59}, {"member": "(0/-1)", "note": "It lies on site 2 of In's 2 kinds (6 O at a mean 2.19 Å in the crystal). 0 is never the stable charge.", "HSE06": 1.51, "DD-r²SCAN": 1.62, "HISS": 1.7, "r²SCAN": 1.22}]}, {"quantity": "the classical barrier to capturing an electron, in eV, where the level is in the gap and the curves give one under 2.5", "methods_and_checks": ["DFT, in supercells of 120 to 224 sites, with the screened hybrid HSE06, r²SCAN with 1/ε∞ of exact exchange (DD-r²SCAN), the middle-range hybrid HISS and plain r²SCAN. Each has its own band edges and its own curves, along the line between the two charges' minima. A small v is a vacancy. These missed their lab check: half of 16 in HSE06 were 0.12 to 2.3 eV where the measured activation energy is under 0.09, so a high one doesn't show that the real capture is slow."], "members": [{"member": "(+2/+1)", "note": "It lies on site 1 of In's 2 kinds (6 O at a mean 2.19 Å in the crystal)."}, {"member": "(0/-1)", "note": "It lies on site 2 of In's 2 kinds (6 O at a mean 2.19 Å in the crystal). 0 is never the stable charge.", "DD-r²SCAN": 0.05, "HISS": 0.05}]}, {"quantity": "the classical barrier to capturing a hole, in eV, where the level is in the gap and the curves give one under 2.5", "methods_and_checks": ["DFT, in supercells of 120 to 224 sites, with the screened hybrid HSE06, r²SCAN with 1/ε∞ of exact exchange (DD-r²SCAN), the middle-range hybrid HISS and plain r²SCAN. Each has its own band edges and its own curves, along the line between the two charges' minima. A small v is a vacancy. These missed their lab check: half of 16 in HSE06 were 0.12 to 2.3 eV where the measured activation energy is under 0.09, so a high one doesn't show that the real capture is slow."], "members": [{"member": "(+2/+1)", "note": "It lies on site 1 of In's 2 kinds (6 O at a mean 2.19 Å in the crystal).", "DD-r²SCAN": 0.02, "HISS": 0.05}, {"member": "(0/-1)", "note": "It lies on site 2 of In's 2 kinds (6 O at a mean 2.19 Å in the crystal). 0 is never the stable charge. HSE06's and r²SCAN's rest on an extended curve.", "r²SCAN": 0.04}]}]}